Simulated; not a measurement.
{"formula": "Sn2IF3", "space_group": "C222_1", "property": "orbital make-up of the electronic states", "method": {"name": "r²SCAN, with Löwdin's projections of the states", "program": "our DFT code", "known_error": "In our tests on 61 crystals, our DFT code and VASP agreed within 0.05 eV on a centre and 1 point on a share nine times in ten, but another choice of orbitals often changes a share by 10 to 60% of itself, and typically moves a centre by 0.1 eV, or by 0.3 for an early metal's d and 0.7 for a metal's p."}, "notes": ["Our DFT code projects the states on free atoms' orbitals, made orthogonal by Löwdin's method, and our own script averages over energy, so counts and shares are approximate.", "A shell's centre is the mean energy of the middle 80% of its filled states, over all its element's atoms, and its marks are the means around their 10% and 90% points. Its count includes its share of the bonds, so a formally empty shell has one too.", "What a shell has below the lowest energy that is counted, as in the 2s bands of N, O and F, is left out, so its count can be short.", "Energies are from the valence-band top, and states are counted down to −12 eV, or −17 for Sn 5s. A shell may have gaps between its marks, so its centre is a mean and needn't be a level. Weight in a distant band can pull a mark far out, and the centre too.", "The shares of the highest filled and the lowest empty state are means over any states that are degenerate with them. Those within 0.3 eV can differ, since a flatter band nearby can outweigh that state.", "The rest of the states lies in shells that aren't named, such as most elements' outer s, or in no orbital, as between the atoms.", "These states are calculated without spin–orbit coupling, which would split I 5p and Sn 5p.", "The remaining notes are on the crystal's structure and ground state.", "The gap of a halide in r²SCAN is typically 25 to 35% too narrow, by our tests.", "With spin–orbit coupling a gap in r²SCAN is usually too narrow, so it needn't be nearer the real one than the gap without."], "values": {"filled_shells": {"Sn 5s": {"electrons_per_atom": 1.8, "centre_eV": -4.33, "lower_mark_eV": -8.4, "upper_mark_eV": -0.7}, "Sn 5p": {"electrons_per_atom": 1.0, "centre_eV": -3.93, "lower_mark_eV": -7.9, "upper_mark_eV": -1.0}, "I 5p": {"electrons_per_atom": 5.4, "centre_eV": -1.21, "lower_mark_eV": -3.0, "upper_mark_eV": -0.4}, "F 2p": {"electrons_per_atom": 5.6, "centre_eV": -5.22, "lower_mark_eV": -7.4, "upper_mark_eV": -3.7}}, "shares_within_0.3_eV_of_the_valence_band_top_percent": {"I 5p": 59, "Sn 5s": 27, "F 2p": 9, "Sn 5p": 5, "the rest": 1}, "shares_within_0.3_eV_of_the_conduction_band_bottom_percent": {"Sn 5p": 78, "F 2p": 6, "I 5p": 2, "Sn 5s": 1, "the rest": 12}, "shares_of_the_highest_filled_state_percent": {"I 5p": 51, "Sn 5s": 31, "F 2p": 11, "Sn 5p": 6, "the rest": 1}, "shares_of_the_lowest_empty_state_percent": {"Sn 5p": 76, "F 2p": 9, "I 5p": 1, "the rest": 15}}, "structure": {"cell": {"a": 4.418, "b": 14.121, "c": 9.008}, "sites": [["Sn", "8c", 0.0528, 0.141, 0.0382], ["I", "4b", 0, 0.4989, 0.25], ["F", "4b", 0, 0.2068, 0.25], ["F", "8c", -0.0079, 0.2884, 0.9591]], "relaxed_in": "r²SCAN", "starting_structure": "a calculated one from the Materials Project"}, "ground_state": {"method": "r²SCAN", "program": "our DFT code", "energy_above_hull_meV_per_atom": 0, "magnetic_order": "none"}, "run_times": {"this_property": ["Our DFT code, r²SCAN single point with density of states (12 atoms, 108 k-points, 1,014-point k-mesh for the density of states): 67 s on 16 vCPUs (AMD EPYC)."]}}